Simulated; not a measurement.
{"formula": "Te", "space_group": "Pm-3m", "property": "optical response and colour of a metal", "method": {"name": "r²SCAN+rVV10", "program": "dft", "known_error": "In our tests on 21 metals, its reflectance near 633 nm missed the measured one by 4 percentage points in the median, but by 19 to 28 in copper, TiN and AuAl₂, and in an earlier test by 38 in VN."}, "notes": ["The spectrum is that of independent particles, without local fields or spin–orbit coupling. The free electrons' damping isn't calculated, but taken as 0.1 eV. The transitions between bands are smeared by 0.1 eV, and their lifetimes, which would smooth peaks and dips, are left out.", "A reflectance is a flat surface's at normal incidence, and the colour is that of its mirror reflection in daylight. They and ε are means over polarisations. The film is free-standing and has that mean ε, and the sunlight is AM1.5G. The sphere is far smaller than the wavelength, and a value for a range is a mean over photon energy.", "The lowest plasmon is taken as the first energy at which ε₁ rises through zero with an ε₂ under 2, or under 5 if that zero is sharp. The strongest peak of energy loss can lie far higher."], "values": {"unscreened_plasma_energy_of_free_electrons_eV": 10.97, "lowest_plasmon_eV": 5.46, "interband_onset_eV": null, "reflectance_percent": {"450 nm": 97, "550 nm": 97, "633 nm": 98, "650 nm": 98}, "permittivity_at_633_nm": {"ε1": -32, "ε2": 2.3}, "interband_ε2": {"0.5 eV": 67, "0.75 eV": 17, "1 eV": 5.9, "1.25 eV": 2.9, "1.5 eV": 1.6, "2 eV": 0.68, "3 eV": 0.2, "5 eV": 0.1}, "plasmonic_quality_−ε1/ε2_at_633_nm": 14, "colour_CIELAB": {"L*": 99, "a*": 0, "b*": 0, "C*": 0}, "sunlight_absorbed_by_an_opaque_piece_percent": 2, "daylight_through_a_10_nm_film_percent": 29, "absorption_of_a_small_sphere_in_water_um2_per_um3": {"400 to 700 nm": 1.5, "700 to 1350 nm": 0.24}, "mean_interband_ε2_from_800_to_2500_nm": 14}, "structure": {"cell": {"a": 3.172}, "sites": [["Te", "1a", 0, 0, 0]], "relaxed_in": "r²SCAN+rVV10", "starting_structure": "a calculated one from the Alexandria database"}, "ground_state": {"method": "r²SCAN+rVV10", "program": "dft", "energy_above_hull_meV_per_atom": 67, "magnetic_order": "none"}, "notes_on_the_results": {"notes": ["With the transitions between bands, the lowest plasmon lies at 5.46 eV, where the mean ε₁ rises through zero and ε₂, with the free electrons' part, is 0.22.", "Up to 8 eV, the mean ε₂ of the transitions between bands has a local peak of 9.6 at 7.2 eV. It is already over 1 at 0.3 eV, the lowest energy that is looked at, so no onset is given. But it falls under 1 higher up. Counting only energies below 5 eV, it stays there longest from 1.77 eV, and that stretch ends at 6.54 eV. A clear window, in which it stays under 1 just above the plasmon, is looked for only where the plasmon lies under 5 eV.", "Between 0.5 and 5 eV, a small sphere of it in water absorbs with its most prominent peak at 4.35 eV, where its cross-section for each volume is 2023 μm² per μm³ and ε is −3.5 + 0.23i. The sphere's plasmon needs ε₁ near −3.5 and a small ε₂.", "The remaining notes are on the crystal's structure and ground state.", "The crystal lies 67 meV per atom above another structure of this formula, a measured one (COD 9008580) in space group P3_221, whose strongest bonds, judged by their lengths, form chains."]}, "run_times": {"this_property": ["r²SCAN+rVV10 single point with independent-particle optics (1 atom, 2,048 k-points, 19 bands, k·p interpolation between the k-points): 15 s on 4 vCPUs (AMD EPYC)."]}}